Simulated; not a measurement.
{"formula": "MgZn3Sb3", "space_group": "R-3", "property": "plasma frequency and Fermi velocity", "method": {"name": "r²SCAN", "program": "The DFT code and BoltzTraP2 26.3.1", "known_error": "In our tests on 28 metals, its plasma frequencies missed the measured ones by 13% in the median and were mostly too high, most of all in the magnets Fe and FeSn, at 1.7 and 2.6 times the measured."}, "notes": ["BoltzTraP2 interpolated the bands from 332 irreducible k-points. The sums over the Fermi surface are at 300 K, without spin–orbit coupling. The plasma frequency is Drude's, unscreened. All electrons are taken to have one mean free path λ, which isn't calculated. Correlations that make electrons heavier are left out."], "values": {"plasma_frequency_eV": 3.29, "rms_fermi_velocity_1e5_m_per_s": 5.84, "resistivity_times_mean_free_path_1e-16_ohm_m2": 28.8, "lowest_plasma_frequency_eV": 2.54, "highest_plasma_frequency_eV": 3.6, "resistivity_times_mean_free_path_along_best_axis_1e-16_ohm_m2": 24.1, "resistivity_times_mean_free_path_along_worst_axis_1e-16_ohm_m2": 47.5}, "structure": {"cell": {"a": 7.349, "c": 21.882}, "sites": [["Mg", "6c", 0, 0, 0.1639], ["Zn", "18f", 0.0015, 0.3283, 0.9638], ["Sb", "18f", 0.001, 0.3396, 0.0879]], "relaxed_in": "r²SCAN", "starting_structure": "a calculated one from the Alexandria database"}, "ground_state": {"method": "r²SCAN", "program": "dft", "energy_above_hull_meV_per_atom": 46, "magnetic_order": "none"}, "notes_on_the_results": {"notes": ["The plasma frequency is 3.60 eV in the ab plane and 2.54 along c, with a root mean square of 3.29. On their own k-mesh, these sums have 0.30 states per eV and atom at the Fermi level.", "The resistivity times λ is 24.1 × 10⁻¹⁶ Ω m² in the ab plane and 47.5 along c, with a harmonic mean of 28.8."]}, "run_times": {"this_property": ["r²SCAN single point with band energies, 5 runs (14 atoms, 162 k-points): from 11 s (bands at 43 k-points) to 34 s (bands at 320 k-points) on 16 vCPUs (AMD EPYC), summing to 2.0 min.", "BoltzTraP2, band interpolation and Boltzmann transport, 3 runs (14 atoms, 5 bands): from 4 s (43 irreducible k-points) to 6 s (332 irreducible k-points) on 4 vCPUs (AMD EPYC), summing to 15 s.", "Together these used 34 vCPU-minutes."]}}